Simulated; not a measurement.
{"formula": "In1.792Lu0.208O3", "space_group": "Ia-3", "property": "random alloy", "of": {"alloy": "(In1-xLux)2O3", "x": 0.104}, "method": {"name": "r²SCAN on a special quasirandom cell of 120 atoms, at 0 K and without the entropy of mixing; the gap is HSE06's without spin–orbit coupling, self-consistent on one k-point, plus what a dense mesh adds in the end members, and with degenerate band edges averaged", "program": "The DFT code, and icet 4.0 for the arrangement", "known_error": "In our tests on 31 oxides and halides of Zn, Cd, Ga, In, Ge, Sn or Sb, HSE06's gap was nearly always narrower than the measured one, by 0.55 eV on average; in 15 alloys, mostly of tetrahedral semiconductors, its bowing was 0.2 eV off on average."}, "notes": ["In our tests two codes' mixing energies differed by up to 1.3 meV per atom, which here would be 0.03 eV in the interaction parameter.", "The distances are means over each shared site's 6 nearest atoms.", "Lu is spread evenly over 2 kinds of site, though real atoms may prefer one.", "Our list of phases has no other structure of this formula, so none was compared."], "values": {"band_gap_eV": 2.87, "band_gap_with_spin_orbit_eV": null, "gap_type": "direct", "valence_top_at": "Γ", "conduction_bottom_at": "Γ", "bowing_at_this_x_eV": 0.22, "end_members_gaps_in_this_structure_eV": {"In2O3": 2.6, "Lu2O3": 5.36}, "mixing_energy_meV_per_atom": 8.8, "interaction_parameter_eV_per_shared_site": 0.236, "formation_energy_eV_per_atom": -2.051, "density_g_per_cm3": 7.3, "volume_Å3_per_atom": 13.2, "volume_above_vegards_law_percent": 0.1, "mean_nearest_neighbour_distances_Å": {"In–O": 2.19, "Lu–O": 2.22}}, "structure": {"cell": {"a": 10.183}, "sites": [[{"In": 0.896, "Lu": 0.104}, "8a", 0, 0, 0], [{"In": 0.896, "Lu": 0.104}, "24d", 0.2837, 0, 0.25], ["O", "48e", 0.0957, 0.1406, 0.6316]], "relaxed_in": "r²SCAN", "starting_structure": "one between the relaxed In2O3 and Lu2O3, both begun in the structure of In2O3, which is a measured one from the Crystallography Open Database"}, "ground_state": {"method": "r²SCAN", "program": "dft", "energy_above_hull_meV_per_atom": 9}, "notes_on_the_results": {"notes": ["The gap with spin–orbit coupling has no value, since the coupling was calculated in r²SCAN, whose valence top here is probably Lu's 4f level, which HSE06 puts deeper.", "The structure is the supercell's average, in In2O3's symmetry, and the atoms lie up to 0.06 Å from its sites. A learned potential took the relaxation's first steps, and DFT finished it.", "The formation energy is relative to tetragonal In, hcp Lu (ferromagnetic in r²SCAN, unlike the real metal; the moments lower it by about 25 meV per atom) and O₂ molecules."]}, "run_times": {"this_property": ["The learned potential PET-MAD, first guess at the structure, which DFT may not use, 2 runs (40 atoms): 12 to 16 s each on 4 vCPUs (Intel Xeon).", "r²SCAN single point, 4 runs (40 atoms): from 15 s (24 k-points) to 88 s (3×3×3 k-mesh, spin-polarised) on 4 vCPUs, summing to 3.0 min.", "r²SCAN single point (40 atoms, 5×5×5 k-mesh): 3 s on one H100 GPU.", "r²SCAN single point, 2 runs (40 atoms): 24 s (5×5×5 k-mesh) and 39 s (3×3×3 k-mesh, spin-polarised) on 16 vCPUs (AMD EPYC).", "r²SCAN relaxation (40 atoms, 3×3×3 k-mesh, 6 steps): 6 s on one H100 GPU.", "r²SCAN relaxation, 4 runs: from 29 s (40 atoms, 3×3×3 k-mesh, 2 steps) to 14 min (120 atoms, 2×2×2 k-mesh, 4 steps) on 16 vCPUs, summing to 17 min.", "r²SCAN single point with band energies (40 atoms, 3×3×3 k-mesh, bands at 25 k-points): 3 s on one H100 GPU.", "r²SCAN single point with band energies, 4 runs (40 atoms, bands at 2 k-points): from 14 s (3×3×3 k-mesh) to 29 s (3 k-points) on 4 vCPUs, summing to 84 s.", "r²SCAN single point with band energies, 2 runs: 29 s (40 atoms, 3×3×3 k-mesh, bands at 25 k-points) and 14 min (120 atoms, 1 k-point, bands at 13 k-points) on 16 vCPUs.", "The learned potential PET-MAD, relaxations of the shaken end members, with the choice of their supercell (120 atoms): 64 s on 4 vCPUs (Intel Xeon).", "HSE06 single point with band energies, 2 runs (40 atoms, 3×3×3 k-mesh, bands at 2 k-points): 2.2 to 4.2 min each on 32 vCPUs (Intel Xeon).", "HSE06 single point with band energies, 2 runs (40 atoms, 3 k-points, bands at 2 k-points): 4.5 to 9.5 min each on 16 vCPUs (Intel Xeon).", "icet and the learned potential PET-MAD, search for a special quasirandom structure, and its relaxation to start DFT from (120 atoms): 52 s on 4 vCPUs (Intel Xeon).", "r²SCAN+SOC single point with band energies, 2 runs (40 atoms, 3 k-points, bands at 2 k-points): 4.7 to 13 min each on 4 vCPUs (Intel Xeon).", "r²SCAN+SOC single point with band energies (120 atoms, 1 k-point, bands at 1 k-point): 30 min on 16 vCPUs (Intel Xeon).", "HSE06 single point with unfolded bands, 2 runs (120 atoms, 1 k-point, bands at 1 k-point): 25 to 50 min each on 16 vCPUs (Intel Xeon).", "Together these used 45 vCPU-hours and 11 s of an H100.", "Its runs, timed or not, include those on its pure end members."]}}